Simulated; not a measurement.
{"formula": "Bi2SeSI2", "space_group": "Pm", "property": "one free layer's structure and bands, and the energy to peel it off the crystal", "method": {"name": "r²SCAN+rVV10, with HSE06 for the gap that is marked so", "program": "dft", "known_error": "In our tests its exfoliation energies lay within the wide scatter of measurements for three crystals and 35% under the one measurement for a fourth, the gaps of 11 monolayers were on average a fifth narrower than tunnelling spectra give on a substrate (which itself narrows them), and the ionisation energies of three dichalcogenides were within 0.15 eV of the usual values on a substrate, so that with the narrow gaps their affinities came out 0.4 to 0.6 eV too large, while wide-gap BN's ionisation energy was 1.5 eV too small. Those tests were all without HSE06."}, "notes": ["Here k is in the reciprocal vectors of the layer's cell.", "The layer is polar, so its ionisation energies and affinities are for its lower face and then its upper one, by the heights in its structure.", "The layer's other figures leave out spin–orbit coupling.", "The shortest contact between the crystal's layers is Se–I.", "The layer was relaxed with about 14 Å of vacuum between its images, keeping its symmetry, and wasn't tested for distortions or unstable vibrations. Its cell is converged to about 0.3% by its stress, with any steps made between relaxations in fixed cells.", "The space group and the ground state are the bulk crystal's, as are the sizes of the errors in the later notes, though their warnings about the method hold for the layer too.", "The remaining notes are on the crystal's structure and ground state.", "Without spin–orbit coupling, the gap in r²SCAN+rVV10 of a compound of Pb, Bi or Po can be far wider than the real one, as it is in PbTe and Bi₂Te₃.", "With spin–orbit coupling a gap in r²SCAN+rVV10 is usually too narrow, so it needn't be nearer the real one than the gap without."], "caution": "Some of these results are doubtful; see the notes after them.", "values": {"exfoliation_energy_meV_per_Å2": 12.1, "exfoliation_energy_meV_per_atom": 63, "exfoliation_energy_from_a_better_stacking_meV_per_Å2": 12.7, "layer_band_gap_eV": 1.99, "layer_gap_is_direct": false, "layer_least_direct_gap_eV": 2.42, "layer_valence_top_at": "a point near k = (0.15, 0.5)", "layer_conduction_bottom_at": "Γ", "layer_band_gap_hse06_eV": 2.3, "layer_band_gap_with_spin_orbit_eV": 1.13, "layer_ionisation_energy_eV": [6.47, 6.32], "layer_electron_affinity_eV": [4.48, 4.34], "layer_step_in_vacuum_level_eV": 0.14, "layer_magnetic_order": "none", "layer_thickness_between_outermost_nuclei_Å": 4.03, "layer_strain_when_freed_percent": {"least": -1.6, "greatest": 0.0}, "layer_spacing_in_the_crystal_Å": 6.78, "shortest_contact_between_layers_Å": 3.85}, "structure": {"free_layer": {"layer_group_in_its_standard_setting": "pm11", "cell": {"a": 4.187, "b": 7.347, "gamma": 90.0}, "columns": ["element", "x", "y", "height_Å"], "atoms": [["Bi", 0.0, 0.081, -0.033], ["Bi", 0.5, 0.6331, 0.046], ["Se", 0.0, 0.7771, 1.649], ["S", 0.5, 0.9357, -1.433], ["I", 0.0, 0.4443, -2.016], ["I", 0.5, 0.2699, 2.016]], "relaxed_in": "r²SCAN+rVV10"}, "bulk_crystal": {"cell": {"a": 6.788, "b": 4.186, "c": 7.468, "beta": 92.93}, "sites": [["Bi", "1a", 0, 0, 0], ["Bi", "1b", 0.0352, 0.5, 0.4392], ["Se", "1a", 0.2659, 0, 0.2984], ["S", "1b", 0.7983, 0.5, 0.1418], ["I", "1a", 0.7343, 0, 0.6118], ["I", "1b", 0.2989, 0.5, 0.8273]], "relaxed_in": "r²SCAN+rVV10", "starting_structure": "a calculated one from the Open Quantum Materials Database"}}, "ground_state": {"method": "r²SCAN+rVV10", "program": "dft", "energy_above_hull_meV_per_atom": 22, "magnetic_order": "none"}, "notes_on_the_results": {"notes": ["By an estimate from runs of rigid layers, the crystal would gain 0.6 meV/Å² by sliding its layers to another stacking.", "Where the edges lie is less sure than the gap, since other valleys may come close.", "In HSE06, by the DFT code, at the same positions and without spin–orbit coupling or a dipole correction, the layer's gap is 2.30 eV, indirect by 0.47 eV. The crystal's gap in HSE06 is 1.99 eV.", "In the DFT code's r²SCAN+rVV10, with no dipole correction, the layer's gap is 1.13 eV with spin–orbit coupling and 1.99 eV without."]}, "run_times": {"this_property": ["r²SCAN+rVV10 single point, 11 runs (6 atoms): from 15 s to 21 s (both of those: 72 k-points) on 4 vCPUs (Intel Xeon), summing to 3.2 min.", "r²SCAN+rVV10 relaxation in a fixed cell, 4 runs (6 atoms, 18 k-points, cell with vacuum): from 27 s (4 steps) to 33 s (6 steps) on 4 vCPUs (Intel Xeon), summing to 2.0 min.", "r²SCAN+rVV10 single point with band energies, 2 runs (6 atoms, bands at 45 k-points, cell with vacuum): 11 s (18 k-points) and 11 s (16 k-points) on 16 vCPUs (AMD EPYC).", "r²SCAN+rVV10 single point with band energies, 4 runs (6 atoms, cell with vacuum): from 31 s (18 k-points, bands at 19 k-points) to 57 s (18 k-points, bands at 38 k-points) on 4 vCPUs (Intel Xeon), summing to 2.8 min.", "HSE06 single point with band energies, 2 runs (6 atoms): 15 s (18 k-points, bands at 4 k-points) and 17 s (48 k-points, bands at 2 k-points) on 16 vCPUs (AMD EPYC).", "r²SCAN+rVV10+SOC single point with band energies, 2 runs (6 atoms, 15 k-points, cell with vacuum): 11 s (bands at 15 k-points) and 13 s (with a search for the band edges over many further k-points) on 16 vCPUs (AMD EPYC).", "Together these used 53 vCPU-minutes."]}}